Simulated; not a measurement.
{"formula": "CaMgBr4", "space_group": "P2/m", "property": "relaxed structure and formation energy", "method": {"name": "r²SCAN+rVV10", "program": "dft", "known_error": "On layered crystals in our tests, it missed measured formation enthalpies by 0.08 eV per atom and volumes by 1.9% on average. Its competing phases and elements may have used any of our builds. Put on one zero, their energies agreed within 0.13 meV per atom in nine of ten, but about one magnetic run in fifty ended in another state."}, "notes": ["A learned potential took the relaxation's first steps, and DFT finished it. No distortion of lower symmetry was looked for, except any that an order of spins or orbitals brings, so the crystal may be unstable against one.", "The hull is built from a list of measured and predicted phases of these elements, in the same method. Most of those were relaxed by a learned potential and then loosely by DFT, which in a few left the potential's cell as it was.", "A label such as Br1 counts that element's sites, in the structure's order.", "The formation energy is relative to fcc Ca, hcp Mg and solid Br₂.", "Our list of phases has no other structure of this formula, so none was compared.", "The gap of a halide in r²SCAN+rVV10 is typically 25 to 35% too narrow, by our tests."], "values": {"formation_energy_eV_per_atom": -1.985, "energy_above_hull_meV_per_atom": 19, "cohesive_energy_eV_per_atom": 3.65, "band_gap_eV": 4.7, "gap_is_direct": true, "least_direct_gap_eV": 4.7, "density_g_per_cm3": 3.61, "volume_Å3_per_atom": 29.47, "magnetic_order": "none", "dimensions_of_bonding": 2, "is_polar": false, "nearest_neighbours_Å": {"Mg–Br": 2.68, "Ca–Br": 2.86}, "neighbours": {"Ca": "6 Br (4 at 2.86 and 2 at 2.88 Å) [CaBr₆ octahedron, angles 84 to 96°]", "Mg": "6 Br (2 at 2.68 and 4 at 2.72 Å) [MgBr₆ octahedron, angles 85 to 95°]", "Br1": "2 Mg at 2.72 Å and 1 Ca at 2.88 Å", "Br2": "1 Mg at 2.68 Å and 2 Ca at 2.86 Å"}, "lowest_mixture_of_other_formulas": [{"formula": "MgBr2", "space_group": "P-3m1", "share_of_atoms": 0.5, "formation_energy_eV_per_atom": -1.71, "structure_is_from": "the Materials Project"}, {"formula": "CaBr2", "space_group": "R-3m", "share_of_atoms": 0.5, "formation_energy_eV_per_atom": -2.298, "structure_is_from": "Alexandria"}], "energy_above_that_mixture_meV_per_atom": 19}, "structure": {"cell": {"a": 7.014, "b": 4.012, "c": 6.68, "beta": 109.88}, "sites": [["Ca", "1a", 0, 0, 0], ["Mg", "1e", 0.5, 0.5, 0], ["Br", "2m", 0.2722, 0, 0.7596], ["Br", "2n", 0.2683, 0.5, 0.246]], "relaxed_in": "r²SCAN+rVV10", "before_relaxation": {"source": "a calculated one from the Alexandria database", "space_group": "P2/m", "cell": {"a": 7.124, "b": 4.067, "c": 7.296, "beta": 107.87}, "sites": [["Ca", "1a", 0, 0, 0], ["Mg", "1e", 0.5, 0.5, 0], ["Br", "2m", 0.2814, 0, 0.7824], ["Br", "2n", 0.2593, 0.5, 0.2241]]}}, "notes_on_the_results": {"notes": ["Through its 6 Br, Ca shares edges with 2 Ca and 4 Mg. Through its 6 Br, Mg shares edges with 4 Ca and 2 Mg.", "The strongest bonds, judged by their lengths, form layers, and the shortest contact between those is Br–Br at 3.82 Å.", "The CaBr₂ in the mixture lies 7 meV per atom below a measured form, which is in space group Pnnm (COD 4031227).", "No moments survive from a start with parallel spins.", "The band gap is direct, at Γ."]}, "run_times": {"relaxation_and_ground_state": ["The learned potential PET-MAD, first guess at the structure, which DFT may not use (6 atoms): 15 s on 4 vCPUs (AMD EPYC).", "r²SCAN+rVV10 single point (6 atoms, 54 k-points, spin-polarised): 9 s on 4 vCPUs (Intel Xeon).", "r²SCAN+rVV10 relaxation (6 atoms, 54 k-points, 7 steps): 13 s on 4 vCPUs (Intel Xeon).", "r²SCAN+rVV10 relaxation (6 atoms, 240 k-points, 2 steps): 6 s on 16 vCPUs (Intel Xeon).", "r²SCAN+rVV10 single point with band energies, 2 runs (6 atoms, 54 k-points): 6 s (bands at 5 k-points) and 19 s (bands at 129 k-points) on 4 vCPUs (Intel Xeon).", "Together these used 5.7 vCPU-minutes."]}}